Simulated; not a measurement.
{"formula": "V4O9", "space_group": "C2/m", "property": "orbital make-up of the electronic states", "method": {"name": "r²SCAN+U (U = 1 eV on V), with Löwdin's projections of the states", "program": "our DFT code", "known_error": "In our tests on eleven compounds of Cr to Ni, VASP's U, which acts on other orbitals than our DFT code's, gave the d states 1 to 9 points more of the valence edge, in one made the lowest empty state another band's, and moved the d states' centre up by up to 0.4 eV and the anion's p down by up to 0.6 in the five where those were compared, while another choice of orbitals often changes a share by 10 to 60% of itself."}, "notes": ["Our DFT code projects the states on free atoms' orbitals, made orthogonal by Löwdin's method, and our own script averages over energy, so counts and shares are approximate.", "A shell's centre is the mean energy of the middle 80% of its filled states, over all its element's atoms, and its marks are the means around their 10% and 90% points. Its count includes its share of the bonds, so a formally empty shell has one too.", "What a shell has below the lowest energy that is counted, as in the 2s bands of N, O and F, is left out, so its count can be short.", "Energies are from the valence-band top, and states are counted down to −12 eV. A shell may have gaps between its marks, so its centre is a mean and needn't be a level. Weight in a distant band can pull a mark far out, and the centre too.", "The U lowers the filled states of the shell that it acts on and raises the empty ones, so these figures depend on its size.", "The shares of the highest filled and the lowest empty state are means over any states that are degenerate with them. Those within 0.3 eV can differ, since a flatter band nearby can outweigh that state.", "The rest of the states lies in shells that aren't named, such as most elements' outer s, or in no orbital, as between the atoms. Most metals' empty p shells aren't projected on, so their neighbours' counts and shares take in part of that weight.", "The remaining notes are on the crystal's structure and ground state.", "r²SCAN+U can choose the wrong magnetic order, or give one to a crystal that really has none.", "A U can give moments to a compound with one d electron that really has none, as it does the metal SrVO₃, and VO₂, whose ions really pair.", "With a U, an order of the d orbitals can distort a crystal far more than it really does."], "caution": "The crystal's structure or ground state is in some doubt; see the notes after the results.", "values": {"filled_shells": {"V 3d": {"electrons_per_atom": 2.9, "centre_eV": -4.39, "lower_mark_eV": -6.1, "upper_mark_eV": -0.9}, "O 2p": {"electrons_per_atom": 4.8, "centre_eV": -4.07, "lower_mark_eV": -5.9, "upper_mark_eV": -2.3}}, "shares_within_0.3_eV_of_the_valence_band_top_percent": {"V 3d": 80, "O 2p": 18, "the rest": 2}, "shares_within_0.3_eV_of_the_conduction_band_bottom_percent": {"V 3d": 77, "O 2p": 20, "the rest": 3}, "shares_of_the_highest_filled_state_percent": {"V 3d": 78, "O 2p": 21, "the rest": 1}, "shares_of_the_lowest_empty_state_percent": {"V 3d": 85, "O 2p": 12, "the rest": 2}, "other_spins_edge_below_the_valence_band_top_eV": 1.85, "other_spins_edge_above_the_conduction_band_bottom_eV": 0.02, "top_and_bottom_have_opposite_spins": true}, "structure": {"cell": {"a": 8.198, "b": 10.354, "c": 16.524, "beta": 90.28}, "sites": [["V", "4i", 0.1406, 0, 0.3479], ["V", "4i", 0.1555, 0, 0.1069], ["V", "4i", 0.2105, 0, 0.578], ["V", "4i", 0.2222, 0, 0.8767], ["V", "8j", 0.0175, 0.2874, 0.6488], ["V", "8j", 0.0195, 0.2855, 0.8535], ["O", "4i", 0.1207, 0, 0.2512], ["O", "4i", 0.1837, 0, 0.4821], ["O", "4i", 0.1894, 0, 0.0118], ["O", "4i", 0.2419, 0, 0.7809], ["O", "8j", 0.0332, 0.1236, 0.8859], ["O", "8j", 0.0394, 0.1224, 0.6191], ["O", "8j", 0.0402, 0.2859, 0.25], ["O", "8j", 0.1188, 0.3655, 0.094], ["O", "8j", 0.1259, 0.3688, 0.4031], ["O", "8j", 0.1961, 0.3618, 0.6426], ["O", "8j", 0.1996, 0.36, 0.8592]], "relaxed_in": "r²SCAN+U (U = 1 eV on V)", "starting_structure": "a calculated one from the Materials Project"}, "ground_state": {"method": "r²SCAN+U", "program": "our DFT code", "energy_above_hull_meV_per_atom": 1, "magnetic_order": "ferromagnetic", "kind_of_order_is_decided_in_this_method": false}, "notes_on_the_results": {"notes": ["The remaining notes are on the crystal's structure and ground state.", "The crystal's relaxation began in space group Cmcm with 52 atoms in the primitive cell, and didn't keep that symmetry.", "The magnetic order is undecided, since the lowest states are too close to rank with confidence.", "The gap depends on the order: in r²SCAN+U and on the same k-points, another state, with opposed spins and no net moment, has a gap that is 0.08 eV wider.", "The electrons with a U may settle in several states, and this is the lowest that a search found in this cell."]}, "run_times": {"this_property": ["Our DFT code, r²SCAN+U single point with density of states (52 atoms, 48 k-points, 324-point k-mesh for the density of states, spin-polarised): 14 min on 16 vCPUs (AMD EPYC)."]}}